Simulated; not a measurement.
{"formula": "CaYRhAg", "space_group": "P4mm", "property": "orbital make-up of the electronic states", "method": {"name": "r²SCAN, with Löwdin's projections of the states", "program": "our DFT code", "known_error": "In our tests on 61 crystals, our DFT code and VASP agreed within 0.05 eV on a centre and 1 point on a share nine times in ten, but another choice of orbitals often changes a share by 10 to 60% of itself, and typically moves a centre by 0.1 eV, or by 0.3 for an early metal's d and 0.7 for a metal's p."}, "notes": ["Our DFT code projects the states on free atoms' orbitals, made orthogonal by Löwdin's method, and our own script averages over energy, so counts and shares are approximate.", "A shell's centre is the mean energy of the middle 80% of its filled states, over all its element's atoms, and its marks are the means around their 10% and 90% points. Its count includes its share of the bonds, so a formally empty shell has one too.", "Energies are from the Fermi level, and states are counted down to −12 eV, or −17 for Y 4d. A shell may have gaps between its marks, so its centre is a mean and needn't be a level. Weight in a distant band can pull a mark far out, and the centre too.", "Densities of states are of both spins, and are converged to about 5%, except beside narrow peaks and in dips. Those at the Fermi level are averaged over about 0.1 eV, so beside a steep edge they take in its tail.", "The rest of the states lies in shells that aren't named, such as most elements' outer s, or in no orbital, as between the atoms. Most metals' empty p shells aren't projected on, so their neighbours' counts and shares take in part of that weight.", "The empty d shell of Ca is projected on for the shares, and not for the counts.", "The d shells of Ca and Y are wide enough to take in part of the neighbours' states, so their weight in the filled states and at the Fermi level can be too high."], "structure": {"cell": {"a": 3.482, "c": 7.322}, "sites": [["Ca", "1a", 0, 0, 0], ["Y", "1a", 0, 0, 0.457], ["Rh", "1b", 0.5, 0.5, 0.2554], ["Ag", "1b", 0.5, 0.5, 0.7206]], "relaxed_in": "r²SCAN", "starting_structure": "a calculated one from the Alexandria database"}, "values": {"filled_shells": {"Y 4d": {"electrons_per_atom": 2.1, "centre_eV": -2.18, "lower_mark_eV": -4.4, "upper_mark_eV": -0.3}, "Rh 4d": {"electrons_per_atom": 8.6, "centre_eV": -2.21, "lower_mark_eV": -3.1, "upper_mark_eV": -1.4}, "Ag 4d": {"electrons_per_atom": 9.8, "centre_eV": -5.22, "lower_mark_eV": -5.5, "upper_mark_eV": -4.8}}, "states_at_the_fermi_level_per_eV_per_atom": 0.62, "mean_states_per_eV_per_atom_in_ranges_from_the_fermi_level": {"−1.5 to 0 eV": 0.44, "−0.3 to 0 eV": 0.58, "0 to 0.3 eV": 0.59, "0 to 1.5 eV": 0.61}, "shares_at_the_fermi_level_percent": {"Y 4d": 27, "Rh 4d": 21, "Ca 3d": 16, "Ag 4d": 1, "the rest": 35}, "states_at_the_fermi_level_per_eV_per_atom_of_its_element": {"Ca 3d": 0.39, "Y 4d": 0.66, "Rh 4d": 0.53, "Ag 4d": 0.036}}, "ground_state": {"method": "r²SCAN", "program": "our DFT code", "energy_above_hull_meV_per_atom": 94, "magnetic_order": "none"}, "notes_on_the_results": {"notes": ["Within 1.5 eV of the Fermi level the density of states, per eV and atom and averaged over about 0.1 eV, is highest (0.82) at the upper end of that range. Within 1.5 eV of the Fermi level it is lowest (0.26) at −0.65 eV."]}, "run_times": {"this_property": ["Our DFT code, r²SCAN single point with density of states, 2 runs (4 atoms, 500 k-points, 3,249-point k-mesh for the density of states): 63 to 71 s each on 4 vCPUs (Intel Xeon).", "Of these, the runs added for the analysis of the shells (methods run: r²SCAN) used 4.7 vCPU-minutes.", "Of these, the runs added for the analysis of the Fermi level (methods run: r²SCAN) used 4.2 vCPU-minutes.", "A calculation may also rest on runs that weren't added for it."]}}